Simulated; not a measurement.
{"formula": "LiSrLa3FeO8", "space_group": "Amm2", "property": "orbital make-up of the electronic states", "method": {"name": "r²SCAN+U (U = 2.5 eV on Fe), with Löwdin's projections of the states", "program": "our DFT code", "known_error": "In our tests on eleven compounds of Cr to Ni, VASP's U, which acts on other orbitals than our DFT code's, gave the d states 1 to 9 points more of the valence edge, in one made the lowest empty state another band's, and moved the d states' centre up by up to 0.4 eV and the anion's p down by up to 0.6 in the five where those were compared, while another choice of orbitals often changes a share by 10 to 60% of itself."}, "notes": ["Our DFT code projects the states on free atoms' orbitals, made orthogonal by Löwdin's method, and our own script averages over energy, so counts and shares are approximate.", "A shell's centre is the mean energy of the middle 80% of its filled states, over all its element's atoms, and its marks are the means around their 10% and 90% points. Its count includes its share of the bonds, so a formally empty shell has one too.", "What a shell has below the lowest energy that is counted, as in the 2s bands of N, O and F, is left out, so its count can be short.", "Energies are from the valence-band top, and states are counted down to −12 eV. A shell may have gaps between its marks, so its centre is a mean and needn't be a level. Weight in a distant band can pull a mark far out, and the centre too.", "The U lowers the filled states of the shell that it acts on and raises the empty ones, so these figures depend on its size.", "The shares of the highest filled and the lowest empty state are means over any states that are degenerate with them. Those within 0.3 eV can differ, since a flatter band nearby can outweigh that state.", "The rest of the states lies in shells that aren't named, such as most elements' outer s, or in no orbital, as between the atoms. Most metals' empty p shells aren't projected on, so their neighbours' counts and shares take in part of that weight.", "The empty d shell of Sr is projected on for the shares, and not for the counts.", "The d shells of Sr and La are wide enough to take in part of the neighbours' states, so their weight in the filled states can be too high.", "The f shell of La is empty in the free atom, so its count is mixed in from other states, and its weight in the filled states depends much on the projection.", "The remaining notes are on the crystal's structure and ground state.", "In our tests on oxides, the gap in r²SCAN with a U missed measured ones by 0.5 eV on average, and was about as often too wide as too narrow.", "r²SCAN+U can choose the wrong magnetic order, or give one to a crystal that really has none."], "caution": "The crystal's structure or ground state is in some doubt; see the notes after the results.", "values": {"filled_shells": {"La 5d": {"electrons_per_atom": 1.2, "centre_eV": -2.32, "lower_mark_eV": -3.9, "upper_mark_eV": -1.2}, "La 4f": {"electrons_per_atom": 0.2, "centre_eV": -1.51, "lower_mark_eV": -3.3, "upper_mark_eV": -0.6}, "Fe 3d": {"electrons_per_atom": 5.6, "centre_eV": -5.4, "lower_mark_eV": -6.8, "upper_mark_eV": -1.9}, "O 2p": {"electrons_per_atom": 4.9, "centre_eV": -1.93, "lower_mark_eV": -4.0, "upper_mark_eV": -0.7}}, "shares_within_0.3_eV_of_the_valence_band_top_percent": {"O 2p": 80, "Fe 3d": 13, "La 5d": 2, "Sr 4d": 1, "La 4f": 1, "the rest": 4}, "shares_within_0.3_eV_of_the_conduction_band_bottom_percent": {"O 2p": 59, "Fe 3d": 33, "La 5d": 1, "La 4f": 1, "the rest": 6}, "shares_of_the_highest_filled_state_percent": {"O 2p": 79, "Fe 3d": 14, "La 5d": 1, "La 4f": 1, "Sr 4d": 1, "the rest": 4}, "shares_of_the_lowest_empty_state_percent": {"O 2p": 61, "Fe 3d": 33, "La 5d": 1, "La 4f": 1, "the rest": 5}}, "structure": {"cell": {"a": 5.321, "b": 5.32, "c": 12.962}, "sites": [["Li", "2a", 0, 0, 0], ["Sr", "2b", 0.5, 0, 0.1295], ["La", "2a", 0, 0, 0.3465], ["La", "2a", 0, 0, 0.6282], ["La", "2b", 0.5, 0, 0.8504], ["Fe", "2b", 0.5, 0, 0.4877], ["O", "2a", 0, 0, 0.1673], ["O", "2a", 0, 0, 0.8075], ["O", "2b", 0.5, 0, 0.3211], ["O", "2b", 0.5, 0, 0.6641], ["O", "8f", 0.2568, 0.2408, 0.4861]], "relaxed_in": "r²SCAN+U (U = 2.5 eV on Fe)", "starting_structure": "a calculated one from the Materials Project"}, "ground_state": {"method": "r²SCAN+U", "program": "our DFT code", "energy_above_hull_meV_per_atom": 0, "magnetic_order": "antiferromagnetic"}, "notes_on_the_results": {"notes": ["The remaining notes are on the crystal's structure and ground state.", "The electrons with a U may settle in several states, and this is the lowest that a search found in this cell."]}, "run_times": {"this_property": ["Our DFT code, r²SCAN+U single point with density of states, 2 runs (28 atoms, 4×4×4 k-mesh, 576-point k-mesh for the density of states, spin-polarised): 7.1 to 7.5 min each on 16 vCPUs (Intel Xeon).", "Of these, the runs added for the analysis of the shells (methods run: r²SCAN+U) used 2.0 vCPU-hours.", "Of these, the runs added for the analysis of the band edges (methods run: r²SCAN+U) used 1.9 vCPU-hours.", "A calculation may also rest on runs that weren't added for it."]}}